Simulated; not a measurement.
{"formula": "Zr15VO32", "space_group": "P1", "property": "relaxed structure and formation energy", "method": {"name": "r²SCAN+U (U = 1 eV on V)", "program": "dft", "known_error": "On oxides and halides with a U in our tests, it missed measured formation enthalpies by 0.03 eV per atom and volumes by 1% on average. Its competing phases and elements may have used any of our builds. Put on one zero, their energies agreed within 0.13 meV per atom in nine of ten, but about one magnetic run in fifty ended in another state."}, "notes": ["A learned potential took the relaxation's first steps, and DFT finished it. No distortion of lower symmetry was looked for, except any that an order of spins or orbitals brings, so the crystal may be unstable against one.", "The hull is built from a list of measured and predicted phases of these elements, in the same method. Most of those were relaxed by a learned potential and then loosely by DFT, which in a few left the potential's cell as it was.", "The energies of the metals with a U, and of O₂, F₂ and Cl₂, each have a shift that is fitted to measured formation enthalpies.", "A label such as Zr1 counts that element's sites, in the structure's order.", "The formation energy is relative to ω-Zr (not its usual form), V's fitted energy and O₂'s fitted energy.", "Our list of phases has no other structure of this formula, so none was compared.", "The relaxed crystal is itself among the listed phases, one from the Materials Project.", "In our tests on six oxides and oxyhalides of Ti or V with one d electron, the gap in r²SCAN with a U was 0.1 to 0.7 eV too narrow in three, but about 0.8 too wide in the three whose measured gaps are only 0.1 to 0.2 eV.", "r²SCAN+U can choose the wrong magnetic order, or give one to a crystal that really has none.", "A U can give moments to a compound with one d electron that really has none, as it does the metal SrVO₃, and VO₂, whose ions really pair."], "caution": "Some of these results are doubtful; see the notes after them.", "structure": {"cell": {"a": 5.176, "b": 10.287, "c": 10.709, "alpha": 98.96, "beta": 90.37, "gamma": 90.63}, "sites": [["Zr", "1a", 0, 0, 0], ["Zr", "1a", 0.0085, 0.0003, 0.5019], ["Zr", "1a", -0.002, 0.5074, 0.0067], ["Zr", "1a", 0.4194, 0.997, 0.7527], ["Zr", "1a", 0.4226, 0.5014, 0.254], ["Zr", "1a", 0.4222, 0.0012, 0.2502], ["Zr", "1a", 0.4922, 0.7256, 0.0388], ["Zr", "1a", 0.5141, 0.223, 0.5391], ["Zr", "1a", 0.5067, 0.7232, 0.5465], ["Zr", "1a", 0.5066, 0.2296, 0.0397], ["Zr", "1a", 0.914, 0.7165, 0.7937], ["Zr", "1a", 0.9181, 0.7271, 0.2932], ["Zr", "1a", 0.9265, 0.225, 0.7896], ["Zr", "1a", 0.9265, 0.2259, 0.2897], ["Zr", "1a", 1.0089, 0.5026, 0.5065], ["V", "1a", 0.4219, 0.4804, 0.7384], ["O", "1a", 0.1376, 0.8944, 0.8248], ["O", "1a", 0.1421, 0.8961, 0.3256], ["O", "1a", 0.1501, 0.3947, 0.3271], ["O", "1a", 0.1781, 0.4075, 0.8179], ["O", "1a", 0.2149, 0.14, 0.6591], ["O", "1a", 0.2068, 0.6373, 0.1666], ["O", "1a", 0.2091, 0.1404, 0.1577], ["O", "1a", 0.22, 0.6283, 0.6684], ["O", "1a", 0.1743, 0.6532, 0.9271], ["O", "1a", 0.2181, 0.1406, 0.9074], ["O", "1a", 0.2177, 0.6392, 0.4149], ["O", "1a", 0.2247, 0.1386, 0.4082], ["O", "1a", 0.2849, 0.3978, 0.0721], ["O", "1a", 0.284, 0.8942, 0.5755], ["O", "1a", 0.2768, 0.897, 0.0758], ["O", "1a", 0.304, 0.3962, 0.5751], ["O", "1a", 0.6594, 0.3396, 0.7161], ["O", "1a", 0.6399, 0.8323, 0.2186], ["O", "1a", 0.6502, 0.3342, 0.2162], ["O", "1a", 0.6449, 0.8319, 0.7193], ["O", "1a", 0.6702, 0.5839, 0.879], ["O", "1a", 0.7074, 0.0919, 0.882], ["O", "1a", 0.7087, 0.5877, 0.3862], ["O", "1a", 0.712, 0.0883, 0.3835], ["O", "1a", 0.7261, 0.092, 0.6354], ["O", "1a", 0.7248, 0.5863, 0.6343], ["O", "1a", 0.7179, 0.0906, 0.1324], ["O", "1a", 0.7175, 0.5912, 0.1341], ["O", "1a", 0.7821, 0.8321, 0.4701], ["O", "1a", 0.7671, 0.8337, 0.9665], ["O", "1a", 0.7946, 0.3299, 0.4688], ["O", "1a", 0.7941, 0.3325, 0.9624]], "relaxed_in": "r²SCAN+U (U = 1 eV on V)", "before_relaxation": {"source": "a calculated one from the Materials Project", "space_group": "P1", "cell": {"a": 5.268, "b": 10.389, "c": 10.763, "alpha": 99.62, "beta": 90.11, "gamma": 90.16}, "sites": [["Zr", "1a", 0, 0, 0], ["Zr", "1a", 0, 0.0014, 0.5018], ["Zr", "1a", 0.0002, 0.5042, 0.0003], ["Zr", "1a", 0.411, 0.9996, 0.752], ["Zr", "1a", 0.4128, 0.5013, 0.2516], ["Zr", "1a", 0.4153, 0.0005, 0.2506], ["Zr", "1a", 0.498, 0.7216, 0.0381], ["Zr", "1a", 0.4994, 0.2261, 0.5433], ["Zr", "1a", 0.5002, 0.7225, 0.5445], ["Zr", "1a", 0.501, 0.2255, 0.0411], ["Zr", "1a", 0.9103, 0.7179, 0.7913], ["Zr", "1a", 0.9122, 0.725, 0.292], ["Zr", "1a", 0.9132, 0.2275, 0.7912], ["Zr", "1a", 0.9151, 0.224, 0.2919], ["Zr", "1a", 0.9989, 0.5025, 0.5043], ["V", "1a", 0.4039, 0.4923, 0.7464], ["O", "1a", 0.1213, 0.8961, 0.8182], ["O", "1a", 0.1223, 0.8983, 0.3189], ["O", "1a", 0.1266, 0.397, 0.3216], ["O", "1a", 0.1399, 0.4024, 0.8142], ["O", "1a", 0.1992, 0.1396, 0.6576], ["O", "1a", 0.1991, 0.6387, 0.1569], ["O", "1a", 0.2002, 0.1383, 0.1566], ["O", "1a", 0.2064, 0.6322, 0.6611], ["O", "1a", 0.212, 0.6367, 0.9047], ["O", "1a", 0.2131, 0.14, 0.9062], ["O", "1a", 0.2134, 0.6389, 0.4088], ["O", "1a", 0.2162, 0.1399, 0.408], ["O", "1a", 0.2896, 0.3975, 0.0681], ["O", "1a", 0.2908, 0.8971, 0.5689], ["O", "1a", 0.2916, 0.8967, 0.0674], ["O", "1a", 0.2965, 0.4017, 0.5766], ["O", "1a", 0.6227, 0.3407, 0.7278], ["O", "1a", 0.6226, 0.8277, 0.2241], ["O", "1a", 0.6247, 0.3288, 0.2245], ["O", "1a", 0.6263, 0.8291, 0.7247], ["O", "1a", 0.6877, 0.5814, 0.8816], ["O", "1a", 0.6994, 0.0888, 0.8853], ["O", "1a", 0.6994, 0.5867, 0.3867], ["O", "1a", 0.6999, 0.0875, 0.3865], ["O", "1a", 0.7141, 0.0936, 0.6379], ["O", "1a", 0.7138, 0.5856, 0.6366], ["O", "1a", 0.7149, 0.0872, 0.1354], ["O", "1a", 0.7151, 0.5872, 0.1351], ["O", "1a", 0.7901, 0.8282, 0.4755], ["O", "1a", 0.7919, 0.8248, 0.9742], ["O", "1a", 0.7936, 0.3281, 0.4766], ["O", "1a", 0.797, 0.329, 0.9722]]}}, "values": {"formation_energy_eV_per_atom": -3.738, "energy_above_hull_meV_per_atom": 17, "band_gap_eV": 1.68, "density_g_per_cm3": 5.69, "volume_Å3_per_atom": 11.73, "magnetic_order": "ferromagnetic", "kind_of_order_is_decided_in_this_method": false, "net_moment_μB_per_formula_unit": 1.0, "dimensions_of_bonding": 3, "is_polar": true, "nearest_neighbours_Å": {"V–O": 1.75, "Zr–O": 2.01}, "neighbours": {"Zr1, Zr2, Zr3, Zr4, Zr5, Zr6, Zr7, Zr8, Zr9, Zr10, Zr11, Zr12, Zr13, Zr14 and Zr15": "7 O at 2.01 to 2.39 Å", "V": "6 O at 1.75 to 2.29 Å [VO₆ octahedron, uneven bonds, angles 73 to 107°; 1 more O at 2.80 Å]", "O1, O2, O3, O9, O13, O14, O15, O18, O19, O20, O29, O30, O31 and O32": "3 Zr at 2.01 to 2.20 Å", "O4, O16 and O17": "1 V at 1.75 to 1.92 Å and 2 Zr at 2.06 to 2.33 Å", "O5, O6, O7, O10, O11, O12, O22, O23, O24, O25, O27 and O28": "4 Zr at 2.10 to 2.33 Å", "O8 and O21": "1 V at 2.09 to 2.12 Å and 3 Zr at 2.16 to 2.39 Å", "O26": "3 Zr (1 at 2.11, 1 at 2.14 and 1 at 2.21 Å) and 1 V at 2.29 Å"}, "shortest_distances_of_other_pairs_Å": {"Zr–V": 3.17, "Zr–Zr": 3.33}, "lowest_mixture_of_other_formulas": [{"formula": "ZrO2", "space_group": "P2_1/c", "share_of_atoms": 0.938, "formation_energy_eV_per_atom": -3.841, "structure_is_from": "the Materials Project"}, {"formula": "VO2", "space_group": "P2_1/c", "share_of_atoms": 0.062, "formation_energy_eV_per_atom": -2.465, "structure_is_from": "our own calculations"}], "energy_above_that_mixture_meV_per_atom": 17}, "notes_on_the_results": {"notes": ["Through its 7 O, each Zr shares edges with 5 to 7 Zr and 0 to 1 V, and corners with 2 to 4 Zr and 0 to 2 V. Through its 6 O, V shares edges with 4 Zr, and corners with 7 Zr.", "The magnetic order is undecided, since the lowest states are too close to rank with confidence.", "Occupations of the d shells' natural orbitals, out of 1 for each spin, with U = 1 eV on V: V, majority 0.99, 0.34, 0.30, 0.25, 0.21 and minority 0.29, 0.28, 0.19, 0.17, 0.10.", "The electrons with a U may settle in several states, and this is the lowest that a search found in this cell.", "Whether the band gap is direct is left open, since the calculated cell is nearly 4 copies of a smaller one, whose bands it folds together."]}, "run_times": {"relaxation_and_ground_state": ["The learned potential PET-OMat, first guess at the structure, which DFT may not use (48 atoms): 12 s on 4 vCPUs (Intel Xeon).", "r²SCAN+U single point, 2 runs (48 atoms, spin-polarised): 79 s (12 k-points, light settings) and 3.5 min (20 k-points) on 4 vCPUs (Intel Xeon).", "r²SCAN+U single point, 2 runs (48 atoms, spin-polarised): 4 s (20 k-points) and 7 s (72 k-points) on one H100 GPU.", "r²SCAN+U single point, 17 runs: from 15 s (48 atoms, 20 k-points, light settings) to 7.1 min (96 atoms, 40 k-points, spin-polarised) on 16 vCPUs (AMD EPYC), summing to 23 min.", "r²SCAN+U search for the lowest filling of the orbitals, 2 runs (48 atoms, 6 k-points, spin-polarised, light settings): 53 s to 3.9 min each on 4 vCPUs.", "r²SCAN+U relaxation (48 atoms, 20 k-points, spin-polarised, 14 steps): 2.9 min on 16 vCPUs (AMD EPYC).", "r²SCAN+U single point with band energies, 2 runs (48 atoms, 80 k-points, spin-polarised): 2.9 min (bands at 67 k-points) and 3.1 min (bands at 95 k-points) on 16 vCPUs (AMD EPYC).", "Together these used 9.2 vCPU-hours and 12 s of an H100."]}}